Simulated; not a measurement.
{"material": "amorphous TiO₂", "defect": "interstitial Br", "method": "These results are calculated by density functional theory, in the hybrid HSE06 unless a key names another functional. The film is modelled by 6 periodic cells, with no surface, which were chosen from 8 for a low energy and a wide gap. First the learned potential PET-MAD-S 1.6 quenched them from the melt at about 50 K/ps, with springs to keep hot anions from pairing. r²SCAN then aged each by keeping whichever of over 100 local disturbances lowered it, and r²SCAN+rVV10 relaxed it to zero stress. Plain r²SCAN then relaxed its atoms once more. Each site is a random hollow of a cell. The film only relaxes about the defect, and isn't melted or annealed with it, so an impurity that was there during growth may be bonded otherwise. The search can move the defect by a bond or more, and to another place at each charge. Our plane-wave PAW DFT code relaxed each charge at fixed volume and spin, first in r²SCAN (500 eV) from distorted starts and from the neighbouring charges' structures, and then in HSE06 (450 eV) from the best of those, at Γ. Spin–orbit coupling and zero-point motion are left out. Charged cells have Kumagai and Oba's correction, and vertical levels that of Gake et al., both in our own code, with the film's dielectric constants from perturbation theory in r²SCAN, at Γ in one to three of its cells.", "known_error": "In our tests, mostly on vacancies, H and main-group guests in oxides and nitrides, a site's thermodynamic level in HSE06 moved by 0.05 eV in VASP at the same structures (root mean square), by 0.2 in a cell four times as large, and by 0.2 with 60% more starts, which moved a mean of six sites by 0.1. Most hardly moved, and a few by 1 eV or more. Those starts moved HSE06's vertical levels by 0.4 eV, and formation energies in both HSE06 and r²SCAN by 0.2, apart from two sites in Si₃N₄. Where we compared them, HSE06's gaps of such cells lay from about 1.5 eV under measured ones (SiO₂ and AlN) to about 1 over (Nb₂O₅), so whether a level near an edge is in a real film's gap isn't settled.", "check_against_measurements": "In HSE06, eleven vertical levels in amorphous oxides were 0.9 eV from measured absorption, photoemission and detrapping energies (root mean square), which misses our bar of 0.6, though an absorption also has the attraction that these leave out. The error in a change was 1.2 eV, against 2.1 for predicting none. HSE06's thermodynamic levels in two silicate glasses failed against redox potentials in melts: under 80% of pairs were in order, and changes were worse than predicting none. A melt compensates each charge and these cells don't, and the errors follow the defect's charge, by about 1 eV for each unit.", "definitions": "A level is the Fermi level at which two relaxed charges are equal in energy, whatever barrier lies between them. A vertical level keeps the atoms of its first charge, and has no attraction between electron and hole. Each method's edges are its own highest filled and lowest empty levels of the same cell with nothing added. They can be tail states, and they and the film's own traps can lie on the miscoordinated atoms that a fast quench leaves. U is the level at which a charge gains an electron less that at which it loses one. It is given only at sites where every carrier is on or beside the defect, so its mean needn't be the difference of the mean levels. A carrier counts as spread if under about half of it lies in a sphere of 15 atoms' volume. So small a cell can't hold a shallow, hydrogen-like state. A state with no unpaired electron is spin-restricted. Each method has its own state of each charge, which is the lowest that it found, except that one with a spread carrier has to be 0.7 eV lower to count, and one with a carrier trapped elsewhere 0.5 eV. Charges that weren't tried can be lower, as the film itself can trap further carriers. A bond is any contact within 0.45 Å of the covalent radii's sum that no third atom bridges at over 80°. Formation energies have the Fermi level at the method's own valence edge, and exchange atoms with solid Br₂. They leave out what the glass itself gained, where undoing the defect shows a gain. An atom's spin or share is that in its Voronoi cell.", "charges_tried": ["+1", "0", "−1"], "site": "2 of 6", "place_angstrom": [1.12, 2.77, 7.96], "the_host_cells_atoms_by_number_of_bonds_in_r2scan": {"O": {"2": 16, "3": 46, "4": 10}, "Ti": {"5": 8, "6": 26, "7": 2}}, "structure_before_relaxing_made_from_the_r2scan_host": {"lattice_angstrom": [[10.793, -0.065, -0.27], [-0.067, 10.968, -0.284], [-0.276, -0.288, 10.715]], "positions_angstrom": {"O1": [7.68, 6.9, 1.8], "O2": [7.91, 8.21, 5.47], "O3": [10.62, 1.47, -0.19], "O4": [2.48, 8.18, 9.56], "O5": [7.06, 0.1, 5.81], "O6": [9.34, 9.24, 10.44], "O7": [0.48, 2.34, 2.52], "O8": [8.64, 2.74, 4.87], "O9": [9.69, 10.28, 5.7], "O10": [10.11, 0.92, 4.14], "O11": [2.57, 9.88, 7.36], "O12": [8.84, 8.46, 7.78], "O13": [8.07, 4.98, 10.7], "O14": [4.33, 8.24, 6.93], "O15": [4.32, 9.82, 9.29], "O16": [4.97, 2.05, 4.67], "O17": [9.86, 8.01, 3.84], "O18": [8.25, 10.81, 8.24], "O19": [2.88, 0.3, 4.16], "O20": [3.62, 3.24, 7.32], "O21": [2.43, 6.11, 8.13], "O22": [8.29, 9.58, 2.93], "O23": [10.29, 6.23, 5.7], "O24": [3.7, 8.66, 4.06], "O25": [3.19, 6.56, 1.28], "O26": [7.42, 1.4, 3.32], "O27": [0.3, 3.58, 5.52], "O28": [8.16, 3.48, 1.76], "O29": [2.38, 2.29, 10.95], "O30": [8.43, 4.74, 6.47], "O31": [6.6, 2.62, 6.76], "O32": [1.12, 6.57, 0.01], "O33": [5.7, 4.17, 8.3], "O34": [7.05, 7.51, 9.61], "O35": [1.03, 5.68, 3.93], "O36": [1.36, 1.11, 6.26], "O37": [6.39, 9.19, 7.71], "O38": [5.96, 7.65, 3.84], "O39": [5.81, 10.2, 2.46], "O40": [5.01, 2.38, 9.98], "O41": [9.69, 2.17, 7.36], "O42": [9.18, 0.67, 1.75], "O43": [7.97, 2.4, 9.58], "O44": [7.0, 10.34, -0.1], "O45": [4.77, 6.48, 9.31], "O46": [5.75, 0.61, 8.55], "O47": [2.72, 3.16, 4.46], "O48": [0.59, 8.34, 7.14], "O49": [8.39, 5.83, 3.86], "O50": [1.73, 4.38, 1.92], "O51": [5.93, 4.85, 0.42], "O52": [4.22, 0.58, 0.74], "O53": [0.42, 10.17, 2.49], "O54": [2.4, 7.18, 5.72], "O55": [1.58, -0.3, 0.36], "O56": [0.13, 0.1, 8.54], "O57": [4.55, 3.57, 2.22], "O58": [5.46, 7.79, 1.02], "O59": [10.3, 5.99, 1.4], "O60": [1.02, 9.45, 4.84], "O61": [9.71, 6.04, 8.53], "O62": [3.93, 5.65, 4.1], "O63": [3.25, 9.34, 1.69], "O64": [4.84, 5.87, 6.65], "O65": [3.21, 4.57, 9.9], "O66": [4.19, 0.79, 6.79], "O67": [9.92, 4.03, 3.16], "O68": [1.45, 7.81, 3.03], "O69": [10.62, 3.69, 10.07], "O70": [6.11, 4.32, 4.86], "O71": [7.11, 6.44, 7.26], "O72": [6.73, 1.64, 0.95], "Ti73": [6.8, 1.71, 5.08], "Ti74": [9.37, 1.26, 8.88], "Ti75": [3.12, 1.49, 5.43], "Ti76": [2.88, 6.72, -0.52], "Ti77": [1.0, 2.9, 0.78], "Ti78": [0.69, 7.38, 4.84], "Ti79": [9.46, 4.66, 4.98], "Ti80": [4.55, 10.14, 7.52], "Ti81": [5.34, 11.38, 10.14], "Ti82": [0.75, 10.3, 6.89], "Ti83": [3.88, 4.9, 8.06], "Ti84": [4.17, 7.09, 5.09], "Ti85": [10.0, 9.93, 3.7], "Ti86": [7.85, 7.73, 3.62], "Ti87": [5.73, 7.37, 8.01], "Ti88": [4.15, 3.65, 0.41], "Ti89": [9.19, 2.19, 3.0], "Ti90": [4.51, 3.84, 3.96], "Ti91": [1.5, 6.31, 1.97], "Ti92": [8.02, 9.75, 6.44], "Ti93": [6.54, 4.63, 6.6], "Ti94": [3.15, 10.07, -0.01], "Ti95": [9.02, 6.75, 7.08], "Ti96": [10.62, 10.78, 0.53], "Ti97": [1.13, 3.84, 3.64], "Ti98": [7.22, 3.37, 0.14], "Ti99": [9.9, 5.3, 10.18], "Ti100": [4.94, 8.68, 2.54], "Ti101": [7.38, 0.04, 2.01], "Ti102": [5.18, 2.3, 7.91], "Ti103": [2.29, 7.95, 7.55], "Ti104": [6.54, 6.63, 0.21], "Ti105": [10.45, 1.89, 5.76], "Ti106": [2.18, 9.62, 3.31], "Ti107": [7.88, 9.18, 9.34], "Ti108": [8.73, 5.3, 2.02], "Br109": [1.12, 2.77, 7.96]}}, "gap_in_hse06_ev": 4.27, "gap_in_r2scan_ev": 3.01, "levels": [{"charges": "+1/0", "above_valence_edge_in_hse06_ev": 3.09, "below_conduction_edge_in_hse06_ev": 1.19, "above_valence_edge_in_r2scan_ev": 2.12}, {"charges": "0/−1", "above_valence_edge_in_hse06_ev": 1.84, "below_conduction_edge_in_hse06_ev": 2.43, "above_valence_edge_in_r2scan_ev": 1.07}, {"charges": "+1/−1", "above_valence_edge_in_hse06_ev": 2.46, "below_conduction_edge_in_hse06_ev": 1.81, "above_valence_edge_in_r2scan_ev": 1.59}], "vertical_levels": [{"from_charge": "0", "to_charge": "+1", "above_valence_edge_in_hse06_ev": 0.26, "below_conduction_edge_in_hse06_ev": 4.01}, {"from_charge": "0", "to_charge": "−1", "above_valence_edge_in_hse06_ev": 3.41, "below_conduction_edge_in_hse06_ev": 0.86}, {"from_charge": "−1", "to_charge": "0", "above_valence_edge_in_hse06_ev": 0.48, "below_conduction_edge_in_hse06_ev": 3.79}], "u_by_charge_in_hse06_ev": {"0": -1.25}, "states_in_hse06": [{"charge": "+1", "unpaired_electrons": 0, "carriers": "on or beside the defect", "lowest_of_the_charges_tried_at_fermi_levels": "below 2.46 eV", "formation_energy_in_r2scan_ev": -0.42, "correction_included_in_hse06_ev": 0.26, "bonds_of_the_added_Br": "O at 1.81, O at 2.28, Ti at 2.64 Å", "new_bonds_between_anions": ["O20–Br109 at 1.81 Å"], "other_minima": [{"uncorrected_energy_over_this_in_hse06_ev": 0.06, "unpaired_electrons": 0}], "unpaired_electrons_tried_in_either_method": [0, 2], "starts": {"HSE06": 2, "r²SCAN": 27}, "largest_force_ev_per_angstrom": 0.03, "relaxed_positions_of_atoms_that_moved_over_0.15_angstrom": {"O2": [7.72, 8.43, 5.35], "O5": [7.18, 0.26, 5.88], "O19": [2.77, 0.3, 3.78], "O20": [4.12, 3.25, 7.77], "O28": [8.05, 3.49, 1.92], "O31": [6.78, 2.77, 6.74], "O33": [6.01, 4.46, 8.34], "O36": [1.25, 0.95, 6.21], "O40": [5.01, 2.48, 10.21], "O43": [7.48, 2.5, 9.52], "O46": [5.42, 0.78, 8.45], "O56": [0.18, -0.04, 8.54], "O66": [4.2, 0.03, 6.15], "O71": [7.15, 6.59, 7.08], "Ti74": [9.68, 1.01, 8.77], "Ti75": [3.36, 1.24, 5.14], "Ti82": [0.77, 10.18, 6.76], "Ti83": [4.09, 5.11, 8.25], "Ti93": [6.6, 4.76, 6.53], "Ti98": [7.05, 3.42, 0.38], "Ti102": [6.04, 2.55, 8.37], "Br109": [2.61, 2.3, 7.44]}}, {"charge": "0", "unpaired_electrons": 1, "carriers": "on or beside the defect", "formation_energy_in_r2scan_ev": 1.7, "bonds_of_the_added_Br": "Ti at 2.71 Å", "atoms_with_most_spin": [{"atom": "Br109", "spin": 0.63}, {"atom": "O27", "spin": 0.3, "from_the_added_atom_angstrom": 2.4, "bonds": "Ti at 1.96, Ti at 2.00, Ti at 2.12 Å"}], "other_minima": [{"uncorrected_energy_over_this_in_hse06_ev": 0.47, "unpaired_electrons": 1, "carriers": "some trapped elsewhere in the film"}], "unpaired_electrons_tried_in_either_method": [1], "starts": {"HSE06": 4, "r²SCAN": 25}, "largest_force_ev_per_angstrom": 0.031, "relaxed_positions_of_atoms_that_moved_over_0.15_angstrom": {"O5": [7.18, 0.19, 5.85], "O8": [8.35, 2.97, 4.66], "O10": [10.04, 1.03, 4.29], "O11": [2.54, 9.91, 7.53], "O19": [2.94, 0.24, 3.81], "O20": [3.97, 3.17, 7.53], "O21": [2.54, 6.17, 8.24], "O27": [0.17, 3.44, 5.48], "O31": [6.62, 2.78, 6.7], "O33": [5.9, 4.38, 8.42], "O36": [1.56, 0.92, 6.07], "O38": [6.06, 7.67, 3.72], "O40": [5.08, 2.44, 10.13], "O41": [9.22, 2.07, 7.11], "O43": [7.78, 2.4, 9.47], "O46": [5.52, 0.69, 8.5], "O48": [0.59, 8.45, 7.37], "O54": [2.25, 7.19, 5.83], "O56": [0.15, 0.57, 8.09], "O62": [3.81, 5.66, 4.21], "O66": [4.23, 0.18, 6.3], "O70": [6.01, 4.48, 4.87], "O71": [7.08, 6.56, 7.16], "Ti74": [9.25, 1.34, 8.77], "Ti75": [3.26, 1.25, 5.2], "Ti83": [4.0, 4.96, 8.2], "Ti84": [3.95, 7.09, 5.21], "Ti102": [5.52, 2.54, 8.13], "Ti103": [2.27, 7.99, 7.74], "Ti105": [10.6, 1.64, 6.04], "Br109": [1.02, 3.7, 7.67]}}, {"charge": "−1", "unpaired_electrons": 0, "lowest_of_the_charges_tried_at_fermi_levels": "above 2.46 eV", "formation_energy_in_r2scan_ev": 2.77, "correction_included_in_hse06_ev": -0.19, "bonds_of_the_added_Br": "Ti at 2.58, Ti at 2.66 Å", "unpaired_electrons_tried_in_either_method": [0, 2], "starts": {"HSE06": 2, "r²SCAN": 18}, "largest_force_ev_per_angstrom": 0.025, "relaxed_positions_of_atoms_that_moved_over_0.15_angstrom": {"O5": [7.23, 0.18, 5.86], "O8": [8.38, 2.98, 4.7], "O9": [9.72, 10.09, 5.69], "O10": [10.07, 1.03, 4.39], "O11": [2.57, 9.89, 7.52], "O14": [4.25, 8.09, 7.07], "O15": [4.4, 9.71, 9.39], "O19": [2.94, 0.27, 3.89], "O20": [3.89, 2.77, 7.23], "O27": [0.17, 3.5, 5.39], "O30": [8.23, 4.94, 6.34], "O31": [6.63, 2.79, 6.71], "O33": [5.5, 4.29, 8.31], "O36": [1.62, 0.97, 6.12], "O38": [6.1, 7.77, 3.82], "O41": [9.38, 2.23, 7.19], "O43": [7.81, 2.39, 9.49], "O45": [4.79, 6.61, 9.54], "O46": [5.48, 0.62, 8.5], "O48": [0.59, 8.48, 7.4], "O54": [2.21, 7.19, 5.82], "O56": [0.16, 0.54, 8.1], "O58": [5.46, 7.71, 1.2], "O61": [9.51, 6.02, 8.49], "O62": [3.79, 5.72, 4.04], "O64": [4.41, 5.54, 6.53], "O66": [4.31, 0.09, 6.25], "O69": [10.4, 3.66, 10.21], "O70": [5.99, 4.51, 4.8], "O71": [6.79, 6.49, 7.29], "Ti74": [9.29, 1.37, 8.79], "Ti75": [3.34, 1.28, 5.28], "Ti78": [0.61, 7.3, 4.72], "Ti83": [3.6, 4.63, 7.92], "Ti84": [3.89, 7.02, 5.2], "Ti87": [5.73, 7.53, 8.28], "Ti93": [6.34, 4.73, 6.54], "Ti95": [8.84, 6.72, 6.98], "Ti102": [5.42, 2.44, 8.04], "Ti103": [2.25, 7.98, 7.74], "Ti105": [10.78, 1.86, 6.09], "Br109": [1.24, 3.59, 8.0]}}]}